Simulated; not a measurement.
{"title": "The resistivity that dilute Ge adds to RuSi (CsCl type)", "method": "Plane-wave PAW DFT in our DFT code, at 570 eV with a Fermi–Dirac smearing of 0.1 eV. In a small cell of 64 sites, r²SCAN relaxed each defect from one or more shaken starts with no symmetry, and the lowest end was searched for lower electronic and magnetic states in each functional but LAK, which is run without spin, and only where r²SCAN finds no moment. A moment that gains under 0.01 eV is dropped. That form, and up to two within 0.2 eV of it, were then relaxed with their symmetry held in a large cell of 216 sites at the crystal's own lattice, which chose between them. The resistivity is that of a lone defect in the infinite metal, to all orders in the large cell's self-consistent potential (on 4×4×4 k-points), and is averaged over its equivalent sites and orientations. One at.% is one defect for each 100 of the crystal's atoms. PBEsol, RPBE and LAK take the same structure, scaled to their own volume of the crystal. It's the cold, dilute limit, with no phonons, clusters or Kondo effect, and with no spin–orbit coupling unless that is named.", "our tests": "In our r²SCAN tests on about ten symmetric defects in six good metals, a denser mesh or a smearing of 0.04 eV changed the resistivity by at most 2%, and a cell of half the size by at most 4% (or 5% for one very weak scatterer). On 28 impurities' places, about twice as many fresh starts of the same kinds found nothing lower by more than about 0.01 eV, but other kinds of start often did. The functionals' spread is no bound on the error. Where H, B, C, N, O, F, P, S, Cl or Ar stands for a host atom, it was also searched from farther off that site. That found a lower form or pair at about one site in five, as their records say. Other guests had that search only in a few roomy hosts. About 600 of the searched sites also had a wider search in VASP, which led to a still lower form or pair at about 4% of them, so some of the rest probably have one too.", "lab check": "This method passed its lab check on elemental metals. The main method differed from the measured residual resistivities of 67 solutes and vacancies, in 12 elemental metals, by 30% on average, where our limit for passing is 35%. The 6 vacancies were off by a factor of 1.6 on average (5 too high), and the 12 solutes in cobalt by a factor of 1.6 on average (11 too low). The worst was a magnetic solute, too low by a factor of 4.9 in r²SCAN, but within a quarter in three other functionals. The main method differed from 6 less certain values, among them Ru's only two, by a factor of 2.3 on average. We found no measurement for Rh, Ir or a compound.", "host": {"formula": "RuSi", "structure": "CsCl type", "space group": "Pm-3m (221)", "a, b and c in r²SCAN, Å": [2.914, 2.914, 2.914]}, "defects": [{"defect": "Ge on the Si site", "the added resistivity in the dilute limit, in µΩ·cm per at.%, as a mean over directions": {"r²SCAN": 0.197, "PBEsol": 0.179, "RPBE": 0.167, "LAK": 0.198}, "the methods' range, as % of their mean": 17, "that resistivity from the small cell, in r²SCAN": {"relaxed": 0.164, "with the host's atoms left on their sites": 0.14}, "the relaxed defect, in r²SCAN": {"nearest atoms' distances from it, Å (and those of their sites in the perfect crystal)": ["8 Ru at 2.55 (2.52)", "6 Si at 2.93 (2.91)"], "largest move of a host atom, Å": 0.03, "swelling of the crystal at a fixed number of sites, Å³, from the stress": 2.7, "Bader charge, e": 0.43, "host atoms' median Bader charges, e": {"Si": 0.77, "Ru": -0.77}}, "search": {"starts": 1}}, {"defect": "Ge on the Ru site", "the added resistivity in the dilute limit, in µΩ·cm per at.%, as a mean over directions": {"r²SCAN": 4.97, "PBEsol": 4.44, "RPBE": 4.89, "LAK": 6.83}, "the methods' range, as % of their mean": 45, "that resistivity from the small cell, in r²SCAN": {"relaxed": 4.8, "with the host's atoms left on their sites": 5.24}, "the relaxed defect, in r²SCAN": {"nearest atoms' distances from it, Å (and those of their sites in the perfect crystal)": ["8 Si at 2.60 (2.52)", "6 Ru at 2.93 (2.91)"], "largest move of a host atom, Å": 0.08, "swelling of the crystal at a fixed number of sites, Å³, from the stress": 6.8, "Bader charge, e": -0.13, "host atoms' median Bader charges, e": {"Si": 0.77, "Ru": -0.77}}, "search": {"starts": 1}}], "where it sits": {"about": "Each place's energy over the lowest one's, in eV, with any host atom that it replaces returned to the crystal. Vibrations are left out, and this doesn't say how much dissolves. The energies depend on the host's chemical potentials, and are given at the two outer bounds, where one of its own point defects costs nothing. A compound that forms a second phase first can stop an eV or more short of either. A functional is left out if those defects lack it, or if in it they would form by themselves. A place that is lowest at both bounds is lowest at any composition, and otherwise these don't settle it. From the small cell to the large one, the difference between the host's two chemical potentials moves in r²SCAN by about 0.8 eV at the bound that is rich in Ru and 0.3 eV at the bound that is rich in Si, so these energies may not have converged.", "at the bound that is rich in Ru": {"on the Si site": {"r²SCAN": 0.0, "PBEsol": 0.0, "RPBE": 0.0}}, "at the bound that is rich in Si": {"on the Si site": {"r²SCAN": 0.0, "PBEsol": 0.0, "RPBE": 0.0}, "on the Ru site": {"r²SCAN": 1.77, "PBEsol": 0.99, "RPBE": 1.01}}, "halfway between those": {"on the Si site": {"r²SCAN": 0.0, "PBEsol": 0.0, "RPBE": 0.0}, "on the Ru site": {"r²SCAN": 2.5, "PBEsol": 2.55, "RPBE": 2.25}}}, "series": ["The resistivity of Ge in place of an atom in conductors for wiring", "The resistivity of foreign atoms on the Si site of RuSi (CsCl type)", "The resistivity of foreign atoms on the Ru site of RuSi (CsCl type)"], "structures, in r²SCAN": {"crystal": {"primitive vectors, Å": [[2.9138, 0.0, 0.0], [0.0, 2.9138, 0.0], [0.0, 0.0, 2.9138]], "atoms, Å": ["Si 1.4569 1.4569 1.4569", "Ru 0 0 0"], "supercell, in primitive vectors": [[3, 3, 3], [-3, 3, -3], [-3, -3, 3]]}, "Ge on the Si site": {"place in the crystal, Å": [1.457, 1.457, 1.457], "nearest atoms, from there": ["Ge 0 0 0", "Ru 1.474 -1.474 -1.474", "Ru 1.474 1.474 -1.474", "Ru 1.474 -1.474 1.474", "Ru -1.474 -1.474 -1.474", "Ru -1.474 -1.474 1.474", "Ru -1.474 1.474 -1.474", "Ru -1.474 1.474 1.474", "Ru 1.474 1.474 1.474", "Si 2.933 0 0", "Si -2.933 0 0", "Si 0 0 2.933", "Si 0 0 -2.933", "Si 0 2.933 0", "Si 0 -2.933 0", "Si 0 2.916 -2.916", "Si 0 -2.916 2.916", "Si 0 -2.916 -2.916", "Si 2.916 2.916 0", "Si 2.916 -2.916 0", "Si 2.916 0 2.916", "Si 2.916 0 -2.916", "Si -2.916 0 2.916", "Si -2.916 2.916 0", "Si 0 2.916 2.916", "Si -2.916 -2.916 0", "Si -2.916 0 -2.916"]}, "Ge on the Ru site": {"place in the crystal, Å": [0.0, 0.0, 0.0], "nearest atoms, from there": ["Ge 0 0 0", "Si 1.502 -1.502 -1.502", "Si -1.502 1.502 1.502", "Si 1.502 1.502 1.502", "Si 1.502 1.502 -1.502", "Si 1.502 -1.502 1.502", "Si -1.502 -1.502 -1.502", "Si -1.502 -1.502 1.502", "Si -1.502 1.502 -1.502", "Ru 2.93 0 0", "Ru -2.93 0 0", "Ru 0 0 2.93", "Ru 0 0 -2.93", "Ru 0 2.93 0", "Ru 0 -2.93 0", "Ru 0 2.921 -2.921", "Ru 0 -2.921 2.921", "Ru 0 -2.921 -2.921", "Ru 2.921 2.921 0", "Ru 2.921 -2.921 0", "Ru 2.921 0 2.921", "Ru 2.921 0 -2.921", "Ru -2.921 0 2.921", "Ru -2.921 2.921 0", "Ru 0 2.921 2.921", "Ru -2.921 -2.921 0", "Ru -2.921 0 -2.921"]}}, "run_times": ["r²SCAN relaxation of the perfect crystal in our DFT code (2 atoms): 6 s on 8 vCPUs (AMD EPYC).", "r²SCAN relaxations from several starts, without symmetry, in our DFT code, 2 runs (64 atoms): 645 to 1,086 s each on 16 vCPUs (AMD EPYC 9755, Intel Xeon).", "r²SCAN search for lower electronic states in our DFT code, 2 runs (64 atoms): 174 to 567 s each on 16 vCPUs (AMD EPYC, Intel Xeon Platinum 8259CL).", "PBEsol stresses of the perfect crystal, for its volume, in our DFT code (2 atoms): 8 s on 8 vCPUs (AMD EPYC).", "PBEsol search for lower electronic states in our DFT code, 2 runs (64 atoms): 113 to 169 s each on 16 vCPUs (Intel Xeon, Intel Xeon 6975P-C).", "RPBE stresses of the perfect crystal, for its volume, in our DFT code (2 atoms): 8 s on 8 vCPUs (AMD EPYC).", "RPBE search for lower electronic states in our DFT code, 2 runs (64 atoms): 62 to 131 s each on 16 vCPUs (AMD EPYC, Intel Xeon 6975P-C).", "r²SCAN relaxation in our DFT code, 2 runs (216 atoms): 159 to 225 s each on 16 vCPUs (Intel Xeon).", "r²SCAN residual resistivity in our DFT code, 6 runs (64 to 216 atoms): 29 to 311 s each on 16 vCPUs (AMD EPYC, Intel Xeon, Intel Xeon 6975P-C).", "PBEsol residual resistivity in our DFT code, 2 runs (216 atoms): 326 to 520 s each on 16 vCPUs (AMD EPYC, Intel Xeon 6975P-C).", "RPBE residual resistivity in our DFT code, 2 runs (216 atoms): 150 to 208 s each on 16 vCPUs (AMD EPYC 9R45).", "LAK stresses of the perfect crystal, for its volume, in our DFT code (2 atoms): 13 s on 8 vCPUs (AMD EPYC).", "LAK residual resistivity in our DFT code, 2 runs (216 atoms): 702 to 830 s each on 16 vCPUs (Intel Xeon).", "r²SCAN single point on the perfect supercell in our DFT code, 2 runs (64 to 216 atoms): 9 to 31 s each on 16 vCPUs (AMD EPYC).", "PBEsol single point on the perfect supercell in our DFT code (216 atoms): 29 s on 16 vCPUs (AMD EPYC).", "RPBE single point on the perfect supercell in our DFT code (216 atoms): 32 s on 16 vCPUs (AMD EPYC).", "r²SCAN stresses of the perfect crystal, for its volume, in our DFT code (2 atoms): 15 s on 8 vCPUs (AMD EPYC)."]}